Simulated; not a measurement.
{"material": "an amorphous solid of 22.0% Ga, 24.0% Sn, 54.0% Te by atoms", "nominal_atomic_percent": {"Ga": 22.0, "Sn": 24.0, "Te": 54.0}, "how_its_cells_were_made": "A learned potential (a NEP) cooled 6 melts of about 100 atoms (starting temperature 1200 K) at 0.7 K/ps, under 0.3 GPa, and another, PET-MAD, annealed them. VASP, in r²SCAN+rVV10 without spin, then relaxed each glass's atoms and volume at 0 K. The melts were cooled under a load, which was chosen to bring six trial glasses near their measured densities. So fast a quench leaves more disorder than a real glass has, and the composition may really crystallise or unmix.", "cell": "Number 3 of 6. One cell's values scatter about the glass's.", "atoms_in_the_cell": {"Ga": 22, "Sn": 24, "Te": 54}, "structure": {"method": "A learned potential's quench, last relaxed in r²SCAN+rVV10 by our DFT code.", "cubic_cell_side_angstrom": 14.878, "positions_angstrom": {"Ga": [[5.47, 0.15, 10.09], [13.89, 14.49, 0.1], [1.29, 3.59, 13.54], [2.05, 13.74, 2.14], [5.52, 7.79, 8.36], [0.48, 12.81, 8.82], [9.9, 3.9, 3.77], [5.16, 2.28, 13.34], [12.51, 9.83, 13.9], [2.08, 8.13, 4.23], [8.88, 11.66, 9.44], [1.82, 8.95, 9.99], [11.2, 4.35, 7.76], [2.54, 1.08, 1.36], [10.11, 0.56, 1.31], [6.23, 0.62, 6.85], [14.06, 10.81, 2.79], [10.18, 7.28, 13.19], [8.79, 7.12, 6.05], [8.29, 4.02, 14.83], [0.69, 5.7, 7.3], [8.85, 13.97, 8.53]], "Sn": [[10.94, 8.57, 9.67], [9.21, 13.89, 11.99], [7.21, 8.47, 1.44], [7.73, 4.7, 10.45], [13.96, 2.49, 1.71], [9.39, 11.8, 2.11], [4.72, 4.7, 1.85], [3.04, 1.57, 5.13], [1.94, 12.26, 12.88], [4.59, 10.92, 11.13], [12.43, 13.55, 11.12], [12.38, 12.14, 6.99], [3.79, 7.98, 13.76], [5.55, 11.25, 6.24], [3.8, 4.35, 10.13], [5.61, 6.98, 4.75], [12.73, 4.59, 12.72], [11.85, 7.65, 2.27], [1.76, 1.24, 7.8], [6.44, 14.57, 3.33], [5.31, 12.43, 0.11], [13.66, 2.55, 10.26], [12.11, 1.34, 5.38], [13.91, 9.18, 6.15]], "Te": [[9.92, 9.07, 0.34], [7.52, 1.42, 9.03], [6.51, 10.27, 8.96], [1.35, 9.39, 12.57], [10.03, 10.47, 7.41], [8.58, 13.74, 0.0], [14.27, 13.58, 2.61], [13.9, 12.38, 13.46], [2.56, 11.16, 8.73], [3.66, 1.42, 11.4], [2.04, 3.17, 2.95], [9.92, 11.1, 11.76], [3.72, 4.46, 13.93], [0.27, 13.95, 6.49], [6.98, 5.78, 7.48], [8.84, 6.26, 3.55], [0.23, 14.81, 10.58], [9.64, 2.84, 6.19], [3.04, 4.64, 7.29], [3.71, 8.49, 6.46], [3.7, 13.75, 4.23], [10.62, 5.16, 14.7], [11.36, 14.65, 8.09], [4.16, 14.26, 7.94], [6.29, 13.27, 11.78], [1.17, 0.98, 14.0], [3.7, 7.59, 2.2], [13.78, 3.57, 7.47], [10.56, 14.29, 3.57], [7.53, 9.25, 5.08], [2.56, 11.53, 0.8], [5.74, 2.44, 5.07], [7.73, 13.45, 6.07], [13.4, 11.24, 9.64], [8.46, 7.51, 11.21], [0.02, 6.62, 4.84], [14.31, 8.94, 1.01], [6.7, 6.06, 14.7], [4.02, 7.5, 10.54], [5.09, 1.04, 0.78], [11.82, 10.06, 3.99], [8.42, 2.49, 2.1], [12.65, 7.47, 12.25], [11.93, 1.33, 14.48], [7.71, 2.5, 12.78], [14.74, 7.56, 8.94], [6.08, 9.79, 13.74], [12.47, 3.99, 3.66], [10.53, 3.8, 10.24], [1.22, 10.6, 4.55], [14.6, 4.94, 0.26], [0.95, 4.41, 11.07], [11.2, 6.9, 7.07], [6.46, 11.56, 2.69]]}}, "density": {"method": "The volume that VASP's r²SCAN+rVV10 gave after the learned potential's quench.", "known_error": "It was about 4% under the measured density in 32 chalcogenide glasses and films.", "g_per_cm3": 5.68}, "thermal_conductivity": {"method": "Calculated by the harmonic theory of Allen and Feldman, in r²SCAN+rVV10 without spin, by our plane-wave PAW DFT code. That relaxed the cell's atoms again at its volume, to 0.003 eV/Å, and found its force constants by perturbation theory, at 420 eV and Γ. They were interpolated to 4×4×4 wavevectors, with the long-ranged forces of the Born charges. A mode's diffusivity sums its couplings to the others by the heat flux, and we gave that sum's delta function a Gaussian's standard deviation of 0.3 meV, which is four spacings of the lower half of the modes. The modes have Bose–Einstein statistics, and the structure is frozen at every temperature. Anharmonicity, the long free paths of sound waves, any electrons' heat and a film's interfaces are left out.", "known_error": "It usually reads low, and it failed its check on changes. For about 35 chalcogenide glasses and films at room temperature, it gave a median of about 0.75 of the measured value, and 0.6 to 1.15 for eight in ten. Most bulk selenides read about 0.7, as did Ge₂Sb₂Te₅, the best-measured film, while one laboratory's films and two Te-rich glasses mostly read high. It followed the changes among bulk Ge–Ga–Se glasses, but among like tellurides it did worse than assuming none. Other temperatures are unchecked, and many such glasses soften or crystallise below 600 K.", "cautions": ["Some of these results are doubtful; see the notes after them."], "at_300_k_w_per_m_k": 0.164, "along_x_y_and_z_at_300_k_w_per_m_k": [0.158, 0.167, 0.168], "by_temperature_w_per_m_k": {"100 K": 0.153, "150 K": 0.16, "200 K": 0.162, "250 K": 0.164, "300 K": 0.164, "400 K": 0.165, "500 K": 0.165, "600 K": 0.165}, "notes_on_the_results": {"cautions": ["In this cell, some interpolated modes away from Γ are imaginary, and are left out.", "In this cell, halving or doubling the Gaussian changes the value at 300 K by 11%.", "In this cell, halving or doubling the Gaussian changes the value at 100 K by 12%."]}}, "dielectric_response": {"method": "Perturbation theory in r²SCAN+rVV10 by our DFT code, on one shifted k-point, with the ions' part from the harmonic modes at Γ. One soft mode can dominate that part in a cell.", "known_error": "These weren't checked against measurements, and defect levels in a quenched cell's gap can inflate them. In 99 chalcogenide cells the electronic constant was a median 6% above that of a method in VASP, and the static one 9%. In this cell, the program warned that the k-points may be too few for this response.", "electronic_dielectric_constant": 15.8, "static_dielectric_constant": 35.0, "mean_born_charges_e": {"Ga": 2.49, "Sn": 3.25, "Te": -2.46}}, "run_times": ["r²SCAN+rVV10 relaxation, perturbation theory with a field and Allen–Feldman sums in our DFT code (100 atoms): 3,957 s on 16 vCPUs (AMD EPYC)."]}